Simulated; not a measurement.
{"formula": "Bi12TiO20", "space_group": "I23", "property": "relaxed structure and ground state", "method": {"name": "r²SCAN+D3", "program": "dft", "in_general": "The crystal is relaxed with density functional theory in a plane-wave PAW code, using r²SCAN+D3, with spin. That is r²SCAN, a meta-GGA functional, with the D3(BJ) correction for dispersion forces. DFT starts from a learned potential's guess (PET-MAD or PET-OMat) where that lies near the starting structure, and from the starting structure too where the guess goes far. A few collinear magnetic orders are tried wherever a moment survives, and the relaxation keeps the starting symmetry unless such an order lowers it. All this is at 0 K, for perfectly ordered crystals, without zero-point energy, spin–orbit coupling or a Hubbard U. D3 adds an attraction between pairs of atoms, whose strength goes by their elements and their numbers of neighbours. It is used with Becke–Johnson damping and without its three-body term. D4 has one, but its pair terms differ too, since they depend on charges and have other fitted numbers. In the binding between layers, chains or molecules, that difference outweighed the triples in about half of 38 crystals that we compared. For some elements the pairs' strength can change abruptly with the number of neighbours, which put steps of up to 75 meV per atom in the energies of their measured crystals as we scaled the cells. Such steps turned up with Cr, Mn, Fe, Co, Ni, Ge, Mo, Tc, Ru, Pd, In, Sn, W, Re, Tl and Pb, though seldom with some of them.", "caveats": ["Spin–orbit coupling, which is left out, may narrow this gap. In our tests on 266 insulators with bismuth, pooled over methods from PBE and r²SCAN to hybrids and G₀W₀, it took 0.45 eV off the gap in the median, and up to 1.7."]}, "structure": {"cell": {"a": 10.15}, "sites": [["Bi", "24f", 0.0151, 0.176, 0.3193], ["Ti", "2a", 0, 0, 0], ["O", "8c", 0.193, 0.193, 0.193], ["O", "8c", 0.3963, 0.3963, 0.3963], ["O", "24f", 0.0127, 0.3665, 0.7503]], "relaxed_in": "r²SCAN+D3", "starting_structure": "a calculated one from the Materials Project", "before_relaxation": {"space_group": "I23", "cell": {"a": 10.18}, "sites": [["Bi", "24f", 0.0148, 0.1766, 0.3195], ["Ti", "2a", 0, 0, 0], ["O", "8c", 0.1941, 0.1941, 0.1941], ["O", "8c", 0.3961, 0.3961, 0.3961], ["O", "24f", 0.0114, 0.3679, 0.7515]]}}, "values": {"volume_Å3_per_atom": 15.84, "density_g_per_cm3": 9.13, "formation_energy_eV_per_atom": -1.523, "band_gap_eV": 2.82, "least_direct_gap_eV": 3.24, "magnetic_order": "none"}, "notes_on_the_results": {"notes": ["Relaxed Bi₁₂TiO₂₀: space group I23, 33 atoms in the primitive cell, 15.84 Å³ per atom, 9.13 g/cm³", "Neighbours: Bi has 5 O (3 at 2.08 to 2.22 and 2 at 2.59 to 2.60 Å) [1 more O at 3.09 Å]. Ti has 4 O at 1.82 Å [TiO₄ tetrahedron]. O1 has 3 Bi at 2.22 Å. O2 has 1 Ti at 1.82 Å and 3 Bi at 2.60 Å. O3 has 3 Bi (1 at 2.08, 1 at 2.22 and 1 at 2.59 Å, the nearest two 120° apart). The shortest Bi–Bi distance is 3.59 Å and Bi–Ti 3.70 Å.", "Formation energy: −1.523 eV per atom, from rhombohedral Bi (space group R-3m), ω-Ti (space group P6/mmm; r²SCAN+D3 puts this form 22 meV per atom lower than hcp Ti) and O₂ molecules.", "Magnetism: no moments survive from a start with parallel spins.", "Band gap (r²SCAN+D3): 2.82 eV, indirect, from Γ to H. The least direct gap is 3.24 eV, at a point near k = (0.6, 0.07, 0). Spin–orbit coupling, which is left out, may narrow this gap. In our tests on 266 insulators with bismuth, pooled over methods from PBE and r²SCAN to hybrids and G₀W₀, it took 0.45 eV off the gap in the median, and up to 1.7. Here k is in the reciprocal axes of the conventional cell."]}, "run_times": {"this_calculation": ["The learned potential PET-MAD, first guess at the structure, which DFT may not use (33 atoms): 13 s on 4 vCPUs (AMD EPYC).", "r²SCAN+D3 single point (33 atoms, 3×3×3 k-mesh, spin-polarised): 55 s on 4 vCPUs (AMD EPYC).", "r²SCAN+D3 relaxation, 2 runs (33 atoms): 26 s (5×5×5 k-mesh, 2 steps) and 49 s (3×3×3 k-mesh, 9 steps) on 16 vCPUs (AMD EPYC).", "r²SCAN+D3 single point with band energies, 3 runs (33 atoms, 3×3×3 k-mesh): from 25 s (bands at 37 k-points) to 46 s (bands at 19 k-points) on 16 vCPUs, summing to 1.7 min.", "s-dftd3, D3 dispersion energies at several volumes (33 atoms): 1 s on 4 vCPUs (AMD EPYC).", "Together these used 52 vCPU-minutes."]}}